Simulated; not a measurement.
{"formula": "BaPtBi", "space_group": "C2/m", "property": "Bader charges", "method": {"name": "r²SCAN+rVV10, with Bader's analysis of the density", "program": "our DFT code", "known_error": "In our tests on over 100 crystals, our DFT code's and VASP's mean charges of an element differed by 0.01 e in the median, and by about 0.3 e at most, in perchlorates, where our DFT code's match a calculation with all the electrons."}, "notes": ["A Bader charge is not an oxidation state: in a salt it's usually smaller, and in an alloy it also counts how the atoms share the space.", "Our own script averages the atoms' charges, and gives any maximum of the density on a bond between two like atoms of a non-metal or metalloid to those atoms.", "Electrons between the atoms, as in an electride, count as an atom's unless the density has a maximum there.", "The values leave out spin–orbit coupling."], "structure": {"cell": {"a": 13.103, "b": 4.55, "c": 6.345, "beta": 102.64}, "sites": [["Ba", "4i", 0.1203, 0, 0.2913], ["Pt", "4i", 0.2143, 0, 0.8784], ["Bi", "4i", 0.3954, 0, 0.2511]], "relaxed_in": "r²SCAN+rVV10", "starting_structure": "a calculated one from the Alexandria database"}, "values": {"mean_charges_e": {"Ba": 1.3, "Pt": -0.9, "Bi": -0.4}, "mean_basin_volumes_Å3": {"Ba": 28.8, "Pt": 26.6, "Bi": 36.9}}, "ground_state": {"method": "r²SCAN+rVV10", "program": "our DFT code", "energy_above_hull_meV_per_atom": 15, "magnetic_order": "none"}, "notes_on_the_results": {"notes": ["The remaining notes are on the crystal's structure and ground state.", "Spin–orbit coupling takes the ground state's density of states at the Fermi level from 0.48 to 0.60 per eV per atom."]}, "run_times": {"this_property": ["Our DFT code, r²SCAN+rVV10 single point with Bader charges (6 atoms, 512 k-points): 13 s on 16 vCPUs (Intel Xeon)."]}}